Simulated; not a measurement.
{"film": "RhSi", "face": "MnP-type RhSi(011)", "precursor": "RhH(PF3)4", "co_reactants": ["SiH3Cl"], "about": "A calculated cycle of thermal atomic layer deposition (ALD), in growth on one face of the film itself, so it says nothing of nucleation on another material. Its values are calculated, and use a measurement only where they say so. The precursor and the process may never have been tried, and volatility wasn't calculated. * marks an adsorbed species, (g) a gas and (s) a solid. Formulas show which atoms are joined, and no multiple bonds.", "caveat": "In rev-vdW-DF2's tests of this slab with Cl, CO and an adatom, a finer k-mesh than the energies' moved an energy of adsorption by up to 0.02 eV (1.2%), and more held layers by 0.05 eV (3.8%), where the percentages are of those energies' mean size. The film is taken to be this form of the crystal, though it may grow in another, or be amorphous.", "series": ["Thermal ALD on MnP-type RhSi(011) with SiH3Cl, in which the metal's precursor changes", "Thermal ALD on MnP-type RhSi(011) from RhH(PF3)4, in which the co-reactant changes", "Thermal ALD from RhH(PF3)4 and SiH3Cl, in which the film or its face changes"], "conditions": "RhH(PF3)4 at 10 Pa for 2 s, then SiH3Cl at 100 Pa for 10 s, each followed by 5 s in vacuum.", "method": {"slab": "The slab was cut from the crystal at rev-vdW-DF2's lattice (a = 5.570, b = 3.107, c = 6.393 Å), and is 7.0 Å thick, with its lowest 50% of atoms held and Si outermost. In rev-vdW-DF2 it had the lowest surface energy of 38 endings of 9 low-index faces that aren't polar, each in its smallest cell, at chemical potentials midway between those of the film's equilibria with its two neighbouring solids.", "dft": "Plane-wave PAW DFT in our DFT code. Each adsorbed fragment and each step was calculated alone on a slab about 11 to 14 Å wide. Learned potentials proposed poses and paths, and rev-vdW-DF2 gave the structures and the adsorbates' harmonic vibrations. r²SCAN+rVV10, optB88-vdW and RPBE are single points on those. optB88-vdW is close kin to rev-vdW-DF2, so their agreement shows little. RPBE has no dispersion, and can leave a molecule unbound on those structures, which acts as a false barrier to its landing, so its kinetics means little for bulky precursors.", "network": "The steps were listed by rule: the loss of each ligand, the scissions of small fragments, chosen transfers of H and of ligands, and the ways to volatile products. A step outside that list may be faster. A metal complex or silane that any of our cycles doses is taken only in the pose in which it lands, even where a step makes it on the face. Some have a form that is lower by 0.2 to about 2 eV, so such a step can be far too slow.", "rates": "Harmonic transition-state theory, on the adsorbates' own modes less a saddle's lowest, with those under 50 cm⁻¹ raised to that, and ideal gases with their full entropy. There's no tunnelling, and equivalent paths count once. Diffusion and a molecule's landing in its adsorbed state are assumed to have no barrier. An atom joins or leaves a solid, with no barrier, as a bare adatom. On a flat face a lone one usually lies well above the solid, so the last ligand may leave more easily at a real step or island. A metal atom can also do so with one of the face's O, as at a kink, and in a further run with one halogen. Either can give etching, which may or may not be real. Where DFT's layers of a compound film's own elements, or of Al or Zn, gather into islands, atoms also pass straight between those and the solids, which can speed etching as well as growth, though a step's values are a lone adatom's. Other atoms first have to leave theirs.", "simulation": "Our own mean-field rate equations, with 15 sites a nm² and nothing fitted to measurements, ran from the clean face for up to 100 cycles. Residues can go on building up for thousands, so even a growth that isn't marked as still changing may later fall, or stop. By-products never return, one with a metal, Si or B but no C or H leaves no faster than its vapour pressure in that functional allows (where it isn't also a reactant, and the calculated solids and 100 Pa of O2 can make it up; RPBE's is often many powers of ten above the others', and can give false etching), and the face keeps its structure. In a cycle, residues stay on top and block the face, and a solid that their chemical potentials favour is only noted. The precursor was also run by itself, on the steps that all its cycles on this face share, and once more with its metal's carbides, nitrides, oxides and phosphides free to grow and one atomic layer of the film within reach. Any carbon of its own can also become graphite, with no barrier, in a third such run, and in no other. In those three its own O, and its N except on a nitride, are crowded as its other fragments are. No other solid has a surface of its own, so the model can miss the growth of an oxide that ends a real window. The cycles ended sooner only where they repeated exactly, or were very slow to integrate. Any others are marked as still changing if their deposit varied by over 5% plus 0.005 atoms a nm² in the last 30, unless they swing. A swing's mean can depend on the time steps. The metal and each calculated compound of the film's two elements can grow, with no barrier to nucleation or to mixing, though a bare metal atom reaches a compound only through its pure solid, and one atomic layer of the earlier film can react in each cycle, or in the whole of a reactant's run by itself. Many windows rest on that depth. Si or B that nothing takes up stays adsorbed, so its dose limits itself by assumption. Bare foreign adatoms that are under 1e-20 a site name no solid, unless the face also holds islands of them, or bare carbon chains. A gas whose solids weren't calculated is assumed to have another halide's vapour pressure: RhCl3 takes RhI3's. In rev-vdW-DF2 at 300 °C, 37 pairs of one metal's like chlorides, bromides and iodides, of which at least one was under 100 Pa, differed by a mean 0.8 powers of ten (6% of the free energy of vaporisation), and Mo's and Rh's fluorides by up to 4.", "crowding": "A fragment's binding weakens as in DFT's layers of it, or of one with the same two or more atoms other than H, and steeply beyond the densest, which a small cell can make too sharp for a large ligand. Any other, and NH3, is raised by the layer's spreading pressure times its van der Waals footprint, and if it's volatile by at most its binding. Any attraction in DFT's layers is left out, unless single atoms gather into islands. A gas with a calculated vapour pressure counts as volatile above 1e-4 Pa, a sharp switch that can itself start or stop the growth. Only this cycle's own layers lend their curves, so another cycle on this face may crowd the same fragment differently. A molecule that may lie on top of the layer takes almost no room, so one that evaporates slowly can pile up past a layer. A metal complex's saddle is raised as its reactants are, and any other by the mean of its two sides. There are no hydrogen bonds between unlike species, so NH3 and H2O are hindered too much. In 5678 of our rev-vdW-DF2 calculations of a fragment or a saddle in a layer of another, made after this rule was chosen, the mean rise was 0.52 eV, and 0.80 eV by this rule, whose mean error was 0.50 eV (77% of the rises' mean size). 40% of those layers were of O, CO, Cl or F, and 75% on pure metals. A full layer can jam, since a step's products need their whole size in it, which can give a false lack of growth. Growth can be very sensitive to those sizes: making one residue 7% smaller cut one cycle's a hundredfold, and giving fragments that differ only in H their own sizes, in place of one, moved some onsets by over 200 K, in several functionals alike. The model also assumes that H crowds only H, that bare metal atoms crowd only each other, that a co-reactant's own O, N, halogen, Si, B, Al or Zn species crowd only each other (but for O beside a halide or oxide precursor), and that all the rest crowd each other. In DFT's layers those groups do crowd each other. The assumption stands in for a real layer's defects and for reactions on top of it, so the groups' amounts can add up to more than a real face holds. One further run has a single group."}, "checks_against_measurements": ["This model missed our pass mark against published processes (70% of each outcome right, and temperatures within 50 K, better than guessing their median and 75% in order). So did an earlier version, whose cases guided its changes. It ran at its own doses, on flat faces, and is fitted to no case, but wasn't built blind to any. Growth counted, self-limited or not, at any temperature that the paper tried, unless one foreign solid stayed favoured. The figures are rev-vdW-DF2's. Its new cases are too few for a pass. Of 6 processes that grew the metal, it grew it in 3, but all of those are just old cases with one more dose. In 6 that grew an oxide or a nitride, it grew no metal, but nothing else either. For 7 precursors, its temperatures of decomposition were a mean 219 K from the published ones (42% of the absolute temperature; +162 K with its sign), or 120 K (23%; +40 K) if their carbon can become graphite, against 85 K for guessing their median. Many of the published ones are only upper bounds, and one is disputed. On the old cases, which are no test of the changes, it grew the metal in 19 of the 24 that did (RPBE in 4, and rev-vdW-DF2 in 2 if every adsorbate crowds every other), and wrongly in 3 of the 11 that didn't. It was off by 78 K (16%; +58 K) in 18 lowest reported temperatures of growth, against 47 K for guessing, and by 267 K (50%; +255 K) in 8 of decomposition, or 126 K (24%; +37 K) with graphite, against 86 K. Temperatures outside 50 to 650 °C count as those ends, and without graphite 9 of the 15 precursors didn't decompose below 650 °C. Most of the processes that grew the metal burn the ligands of Ru, Rh or Ir, and none confirms the model's growth from a chloride, or of a silicide or an aluminide.", "Against the tabulated enthalpies of 26 whole reactions of 12 precursors (halides, carbonyls and RuO₄), for each molecule of precursor, the mean absolute error was 1.57 eV (47% of the mean size) in rev-vdW-DF2, 1.59 (47%) in r²SCAN+rVV10, 1.94 (57%) in optB88-vdW and 1.76 (52%) in RPBE. Every one was too far uphill in every method, so the methods' spread doesn't show this error. VASP repeated three of them in all but RPBE, and was a further 0.05 to 0.36 eV uphill (2% to 13% of the error). In rev-vdW-DF2, 93 differences between them of over 0.3 eV (5.1 on average) were 15% off, and 95% had the right sign. So rev-vdW-DF2 missed our pass mark (0.5 eV and 15%). For 3 that burn two precursors' ligands, the mean absolute error was 5.53 eV (8.9% of the mean size) in rev-vdW-DF2, 4.46 (7.1%) in r²SCAN+rVV10, 5.67 (9.1%) in optB88-vdW and 4.88 (7.8%) in RPBE. So rev-vdW-DF2 missed our pass mark (the same).", "Against 15 barriers of small molecules on Ru, Rh, Ir and NiAl, derived from measurements (three are those of functionals that match molecular beams, one of them RPBE), the mean absolute error was 0.41 eV (46% of the mean size) in rev-vdW-DF2, 0.50 (55%) in r²SCAN+rVV10, 0.35 (39%) in optB88-vdW and 0.16 (18%) in RPBE. On average rev-vdW-DF2 put the 7 from the gas 0.56 eV (77%) too low, the 5 splittings on the surface 0.29 eV (31%) too low and the 3 recombinations 0.28 eV (22%) too high. In rev-vdW-DF2, 29 differences between them of over 0.2 eV (0.87 on average) were 58% off, and 86% had the right sign. So rev-vdW-DF2 missed our pass mark (0.2 eV and 25%, with differences under 50% off and 85% right in sign). RPBE met it. Trends between faces are barely tested. No measured case had a halogen, a precursor or a large ligand, or was on Mo or a silicide.", "Against 9 binding energies of H, O and small molecules on Ru, Rh and Ir, derived from measurements, the mean absolute error was 0.33 eV (29% of the mean size) in rev-vdW-DF2, 0.49 (43%) in r²SCAN+rVV10, 0.33 (29%) in optB88-vdW and 0.29 (25%) in RPBE. In rev-vdW-DF2, all of them were too strong. RPBE's error is mostly that of NH₃ and two alkanes, which it binds too weakly or not at all. In rev-vdW-DF2, 7 differences between them of over 0.2 eV (0.61 on average) were 25% off, and 100% had the right sign. So rev-vdW-DF2 missed our pass mark (0.2 eV and 25%, with differences under 50% off and 85% right in sign). Trends between faces are barely tested. No measured case had a halogen, a precursor or a large ligand, or was on Mo or a compound."], "this_network": {"fragments": 62, "steps": {"with a saddle": 69, "with no saddle on their lowest proposed path": 7, "with an estimated top": 4, "dropped, since a fragment of theirs falls apart by itself": 2}, "layers": 11}, "how_steps_are_given": "Each functional's list is the reaction energy and the barrier (electronic, in eV), and log10 of the rate constant per second at 200, 300 and 400 °C. All are for the bare face, and count from reactants that lie apart, so crowding changes them. A rate is the constant times each reactant's coverage, and a landing's is for one site at its dose's pressure. The bonds and the prefactor are rev-vdW-DF2's, and the prefactor goes with the electronic barrier at 300 °C. The lists of fastest steps rank only scissions, chosen transfers and desorption, and not additions or most other reverse steps, which may be faster.", "cycle": {"simulation": "rev-vdW-DF2's at 400 °C", "outcome": "no growth of RhSi", "route": "A closed route for one unit of film, which doesn't run at any useful rate. It's pieced together from the commonest steps in any of that simulation's cycles, with a preference for taking up a co-reactant and for ordinary by-products.", "net": {"reaction": "RhH(PF3)4(g) + 2 SiH3Cl(g) → RhSi(s) + 4 PF3(g) + SiCl2(g) + 7/2 H2(g)", "electronic energy, and free energy at 200, 300 and 400 °C with each gas at 1 bar, in eV": {"rev-vdW-DF2": [1.41, -2.62, -3.37, -4.12], "r²SCAN+rVV10": [2.57, -1.46, -2.21, -2.95], "optB88-vdW": [1.54, -2.49, -3.24, -3.99], "RPBE": [1.24, -2.79, -3.54, -4.28]}, "agreement": "The functionals agree on the sign at 300 °C, where they differ by up to 1.33 eV, or 43% of its mean size.", "by_other_methods": {"about": "Enthalpy at 298 K, partly from measurement. The gases and the solid's free atoms are in each method, in Gaussians, with rev-vdW-DF2's vibrations. The atoms condense by their elements' measured enthalpies of sublimation (CRC Handbook, 2000), and a compound forms from its elements in rev-vdW-DF2. It has no spin–orbit coupling, whose lowering of a heavy atom would put deposition further downhill. No rate or simulation uses it. Against the tabulated enthalpies of 12 reductions of gaseous halides and oxides by H₂, the mean absolute error was 0.46 eV (20% of the mean size) in ωB97M-V, 0.55 (23%) in ωB97M(2) and 0.35 (15%) in CCSD(T). So ωB97M-V missed our pass mark (0.5 eV and 15%). On the 26 reactions by which the slabs' methods were checked, the mean absolute error was 0.72 eV (21% of the mean size) in ωB97M-V, 0.85 (25%) in ωB97M(2) and 0.32 (9.4%) in CCSD(T). On the 3 that burn ligands, the mean absolute error was 1.68 eV (2.7% of the mean size) in ωB97M-V, 1.68 (2.7%) in ωB97M(2) and 0.32 (2.1%) in CCSD(T) (on the 1 that gave a value). No scored case had Rh or Ir.", "enthalpy_at_25_°C_eV": {"CCSD(T)": 1.48, "ωB97M-V": 1.11, "ωB97M(2)": 1.79}}}, "doses": [{"dose": "RhH(PF3)4", "sum": "RhH(PF3)4(g) + Si* → RhSi(s) + 4 PF3(g) + 1/2 H2(g)", "steps": [{"step": "RhH(PF3)4(g) → RhH(PF3)4*", "rev-vdW-DF2": [-0.63, 0.0, 3.6, 3.5, 3.5], "r²SCAN+rVV10": [-0.79, 0.0, 3.6, 3.5, 3.5], "optB88-vdW": [-0.86, 0.0, 3.6, 3.5, 3.5], "RPBE": [0.37, 0.37, -5.3, -4.5, -3.8]}, {"step": "RhH(PF3)4* → Rh(PF3)4* + H*", "rev-vdW-DF2": [-0.92, 0.31, 9.7, 10.2, 10.5], "r²SCAN+rVV10": [-1.16, 0.24, 10.5, 10.8, 11.1], "optB88-vdW": [-0.87, 0.33, 9.5, 10.0, 10.4], "RPBE": [0.35, 0.78, 4.7, 6.1, 7.0], "bonds_at_the_saddle": "Rh–H 2.00 Å", "log10_prefactor": 12.9}, {"step": "Rh(PF3)4* → Rh(PF3)3* + PF3*", "note": "Its lowest proposed path had no saddle. Any further barrier is the height of a pose on that path over the lowest one.", "rev-vdW-DF2": [-1.72, 0.08, 11.7, 11.9, 12.0], "r²SCAN+rVV10": [-1.82, 0.05, 12.0, 12.1, 12.2], "optB88-vdW": [-1.67, 0.08, 11.7, 11.9, 12.0], "RPBE": [-2.32, 0.0, 12.7, 12.7, 12.7], "log10_prefactor": 12.5}, {"step": "Rh(PF3)3* → Rh(PF3)2* + PF3*", "rev-vdW-DF2": [-0.4, 0.69, 5.0, 6.3, 7.2], "r²SCAN+rVV10": [-0.34, 0.75, 4.3, 5.7, 6.7], "optB88-vdW": [-0.36, 0.7, 4.9, 6.2, 7.1], "RPBE": [-0.13, 0.87, 3.1, 4.7, 5.8], "bonds_at_the_saddle": "Rh–P 3.50 Å", "log10_prefactor": 12.3}, {"step": "Rh(PF3)2* → Rh(PF3)* + PF3*", "rev-vdW-DF2": [0.59, 1.4, -1.9, 0.7, 2.5], "r²SCAN+rVV10": [0.71, 1.55, -3.5, -0.7, 1.3], "optB88-vdW": [0.56, 1.37, -1.6, 0.9, 2.7], "RPBE": [0.5, 1.44, -2.4, 0.3, 2.1], "bonds_at_the_saddle": "Rh–P 3.66 Å", "log10_prefactor": 13.0}, {"step": "Rh(PF3)* → Rh* + PF3*", "rev-vdW-DF2": [0.69, 1.48, -3.2, -0.5, 1.4], "r²SCAN+rVV10": [0.76, 1.59, -4.4, -1.4, 0.6], "optB88-vdW": [0.68, 1.47, -3.1, -0.4, 1.5], "RPBE": [0.75, 1.65, -5.0, -2.0, 0.2], "bonds_at_the_saddle": "Rh–P 3.70 Å", "log10_prefactor": 12.5}, {"step": "PF3* → PF3(g)", "times": "4", "rev-vdW-DF2": [1.17, 1.17, 4.9, 6.8, 8.2], "r²SCAN+rVV10": [1.45, 1.45, 1.9, 4.4, 6.1], "optB88-vdW": [1.17, 1.17, 4.9, 6.8, 8.2], "RPBE": [0.59, 0.59, 11.2, 12.0, 12.6], "log10_prefactor": 17.2}, {"step": "2 H* → H2*", "times": "1/2", "note": "Its top is the highest of several saddles.", "rev-vdW-DF2": [0.52, 0.73, 6.4, 7.7, 8.5], "r²SCAN+rVV10": [0.69, 0.84, 5.3, 6.7, 7.7], "optB88-vdW": [0.55, 0.88, 4.9, 6.4, 7.5], "RPBE": [0.46, 0.84, 5.3, 6.7, 7.7], "bonds_at_the_saddle": "H–H 1.30 Å", "log10_prefactor": 14.1}, {"step": "H2* → H2(g)", "times": "1/2", "rev-vdW-DF2": [0.05, 0.05, 11.7, 11.7, 11.6], "r²SCAN+rVV10": [0.05, 0.05, 11.7, 11.7, 11.6], "optB88-vdW": [0.07, 0.07, 11.6, 11.5, 11.5], "RPBE": [-0.01, 0.0, 12.4, 12.3, 12.1], "log10_prefactor": 12.2}, {"step": "Rh* → Rh(s)", "reaction_energy_eV": {"rev-vdW-DF2": -0.7, "r²SCAN+rVV10": -0.77, "optB88-vdW": -0.65, "RPBE": -0.54}}, {"step": "Rh(s) + Si* → RhSi(s)", "reaction_energy_eV": {"rev-vdW-DF2": -1.22, "r²SCAN+rVV10": -1.42, "optB88-vdW": -1.15, "RPBE": -1.22}}]}, {"dose": "SiH3Cl", "sum": "2 SiH3Cl(g) → SiCl2(g) + 3 H2(g) + Si*", "steps": [{"step": "SiH3Cl(g) → SiH3Cl*", "times": "2", "rev-vdW-DF2": [-0.61, 0.0, 5.0, 5.0, 4.9], "r²SCAN+rVV10": [-0.69, 0.0, 5.0, 5.0, 4.9], "optB88-vdW": [-0.55, 0.0, 5.0, 5.0, 4.9], "RPBE": [0.08, 0.08, 0.8, 1.1, 1.4]}, {"step": "SiH3Cl* → SiH2Cl* + H*", "times": "2", "rev-vdW-DF2": [-1.09, 0.18, 10.7, 11.1, 11.3], "r²SCAN+rVV10": [-1.2, 0.2, 10.5, 10.9, 11.1], "optB88-vdW": [-1.06, 0.13, 11.2, 11.5, 11.6], "RPBE": [-0.97, 0.17, 10.8, 11.1, 11.4], "bonds_at_the_saddle": "Si–H 1.59 Å", "log10_prefactor": 12.6}, {"step": "SiH2Cl* → SiHCl* + H*", "times": "2", "rev-vdW-DF2": [-0.07, 0.4, 9.8, 10.4, 10.9], "r²SCAN+rVV10": [-0.1, 0.44, 9.3, 10.0, 10.6], "optB88-vdW": [-0.13, 0.41, 9.6, 10.3, 10.8], "RPBE": [-0.14, 0.37, 10.1, 10.7, 11.2], "bonds_at_the_saddle": "Si–H 2.38 Å", "log10_prefactor": 13.9}, {"step": "SiHCl* → SiH* + Cl*", "rev-vdW-DF2": [-0.04, 0.31, 9.6, 10.1, 10.5], "r²SCAN+rVV10": [-0.05, 0.35, 9.2, 9.8, 10.3], "optB88-vdW": [-0.04, 0.34, 9.3, 9.9, 10.3], "RPBE": [-0.2, 0.35, 9.2, 9.8, 10.3], "bonds_at_the_saddle": "Si–Cl 3.16 Å", "log10_prefactor": 12.9}, {"step": "SiHCl* + Cl* → SiHCl2*", "rev-vdW-DF2": [0.26, 0.31, 9.1, 9.7, 10.1], "r²SCAN+rVV10": [0.27, 0.32, 9.0, 9.6, 10.0], "optB88-vdW": [0.31, 0.34, 8.8, 9.4, 9.9], "RPBE": [0.35, 0.41, 8.0, 8.8, 9.3], "bonds_at_the_saddle": "Cl–Si 2.40 Å", "log10_prefactor": 12.4}, {"step": "SiHCl2* → SiCl2* + H*", "rev-vdW-DF2": [-0.15, 0.34, 10.1, 10.7, 11.1], "r²SCAN+rVV10": [-0.17, 0.39, 9.7, 10.3, 10.8], "optB88-vdW": [-0.2, 0.36, 10.0, 10.6, 11.0], "RPBE": [-0.19, 0.33, 10.3, 10.9, 11.3], "bonds_at_the_saddle": "Si–H 2.40 Å", "log10_prefactor": 13.7}, {"step": "SiCl2* → SiCl2(g)", "rev-vdW-DF2": [2.71, 2.71, -10.9, -6.1, -2.8], "r²SCAN+rVV10": [3.11, 3.11, -15.2, -9.6, -5.7], "optB88-vdW": [2.66, 2.66, -10.4, -5.7, -2.4], "RPBE": [1.89, 1.89, -2.3, 1.0, 3.3], "log10_prefactor": 17.7}, {"step": "SiH* → Si* + H*", "rev-vdW-DF2": [-0.23, 0.35, 9.7, 10.3, 10.7], "r²SCAN+rVV10": [-0.21, 0.38, 9.4, 10.1, 10.5], "optB88-vdW": [-0.28, 0.38, 9.4, 10.1, 10.5], "RPBE": [-0.21, 0.4, 9.1, 9.8, 10.3], "bonds_at_the_saddle": "Si–H 1.58 Å", "log10_prefactor": 13.4}, {"step": "2 H* → H2*", "times": "3", "values": "as above"}, {"step": "H2* → H2(g)", "times": "3", "values": "as above"}]}]}, "competing_reactions": {"fastest_steps_of_each_reactant_and_ligand": {"RhH(PF3)4*": [{"step": "RhH(PF3)4* → RhH(PF3)4(g)", "rev-vdW-DF2": [0.63, 0.63, 11.2, 12.3, 13.0], "r²SCAN+rVV10": [0.79, 0.79, 9.6, 10.9, 11.8], "optB88-vdW": [0.86, 0.86, 8.8, 10.3, 11.3], "RPBE": [-0.37, 0.0, 13.0, 13.1, 13.1], "log10_prefactor": 17.8}, {"step": "RhH(PF3)4* → Rh(PF3)4* + H*", "values": "as above"}, {"step": "RhH(PF3)4* + H* → Rh(PF3)4* + H2*", "rev-vdW-DF2": [-0.4, 0.53, 6.8, 7.7, 8.3], "r²SCAN+rVV10": [-0.47, 0.45, 7.6, 8.4, 8.9], "optB88-vdW": [-0.32, 0.56, 6.5, 7.4, 8.1], "RPBE": [0.8, 1.11, 0.7, 2.6, 4.0], "bonds_at_the_saddle": "Rh–H 1.93 Å, H–H 0.98 Å", "log10_prefactor": 12.4}], "SiH3Cl*": [{"step": "SiH3Cl* → SiH3* + Cl*", "rev-vdW-DF2": [-1.13, 0.0, 12.2, 12.2, 12.2], "r²SCAN+rVV10": [-1.23, 0.01, 12.1, 12.1, 12.1], "optB88-vdW": [-1.12, 0.01, 12.1, 12.1, 12.1], "RPBE": [-1.08, 0.04, 11.8, 11.9, 11.9], "bonds_at_the_saddle": "Si–Cl 2.14 Å", "log10_prefactor": 12.2}, {"step": "SiH3Cl* → SiH2Cl* + H*", "values": "as above"}, {"step": "SiH3Cl* → SiH3Cl(g)", "rev-vdW-DF2": [0.61, 0.61, 9.8, 10.8, 11.5], "r²SCAN+rVV10": [0.69, 0.69, 8.9, 10.1, 10.9], "optB88-vdW": [0.55, 0.55, 10.4, 11.3, 11.9], "RPBE": [-0.08, 0.0, 13.0, 13.1, 13.1], "log10_prefactor": 16.2}], "PF3*": [{"step": "PF3* → PF2* + F*", "rev-vdW-DF2": [-0.85, 0.46, 7.5, 8.4, 8.9], "r²SCAN+rVV10": [-0.85, 0.55, 6.6, 7.6, 8.3], "optB88-vdW": [-0.88, 0.49, 7.3, 8.1, 8.8], "RPBE": [-0.83, 0.61, 5.9, 7.0, 7.8], "bonds_at_the_saddle": "P–F 1.81 Å", "log10_prefactor": 12.4}, {"step": "PF3* → PF3(g)", "values": "as above"}]}, "the_precursor_alone": {"about": "One dose and purge of the precursor on the clean face at 400 °C, in rev-vdW-DF2's simulation.", "gases_given_off_less_taken_up_per_nm2": {"PF3(g)": 1.6, "RhH(PF3)4(g)": -0.62, "H2(g)": 0.31}, "left_on_each_nm2": {"F*": 2.5, "P*": 0.83}, "one_of_its_routes": "3/2 RhSi(s) + RhH(PF3)4(g) → 1/2 Rh5Si3(s) + 4 PF3(g) + 1/2 H2(g)", "steps": [{"step": "RhH(PF3)4(g) → RhH(PF3)4*", "values": "as above"}, {"step": "RhH(PF3)4* → Rh(PF3)4* + H*", "values": "as above"}, {"step": "Rh(PF3)4* → Rh(PF3)3* + PF3*", "values": "as above"}, {"step": "Rh(PF3)3* → Rh(PF3)2* + PF3*", "values": "as above"}, {"step": "Rh(PF3)2* → Rh(PF3)* + PF3*", "values": "as above"}, {"step": "Rh(PF3)* → Rh* + PF3*", "values": "as above"}, {"step": "PF3* → PF3(g)", "times": "4", "values": "as above"}, {"step": "2 H* → H2*", "times": "1/2", "values": "as above"}, {"step": "H2* → H2(g)", "times": "1/2", "values": "as above"}, {"step": "Rh* → Rh(s)", "values": "as above"}, {"step": "5/2 RhSi(s) → 1/2 Rh5Si3(s) + Si*", "times": "3/5", "reaction_energy_eV": {"rev-vdW-DF2": 0.69, "r²SCAN+rVV10": 0.85, "optB88-vdW": 0.67, "RPBE": 0.67}}, {"step": "3/4 Rh(s) + Si* → 1/4 Rh3Si4(s)", "times": "4/3", "reaction_energy_eV": {"rev-vdW-DF2": -0.84, "r²SCAN+rVV10": -1.01, "optB88-vdW": -0.78, "RPBE": -0.84}}, {"step": "5/11 Rh3Si4(s) → 3/11 Rh5Si3(s) + Si*", "times": "11/15", "reaction_energy_eV": {"rev-vdW-DF2": 0.23, "r²SCAN+rVV10": 0.37, "optB88-vdW": 0.22, "RPBE": 0.23}}]}, "by_thermodynamics": {"about": "Each reactant's most favourable overall reaction by itself or with the film, whatever its rate, among the calculated solids and this network's gases, by rev-vdW-DF2's free energy at 300 °C.", "RhH(PF3)4": {"reaction": "3 RhSi(s) + RhH(PF3)4(g) → 4/3 Rh2P(s) + 4/3 RhP2(s) + 3 SiF4(g) + 1/2 H2(g)", "electronic energy, and free energy at 200, 300 and 400 °C with each gas at 1 bar, in eV": {"rev-vdW-DF2": [-9.03, -10.51, -10.79, -11.06], "r²SCAN+rVV10": [-9.44, -10.93, -11.2, -11.48], "optB88-vdW": [-9.39, -10.87, -11.15, -11.43], "RPBE": [-8.4, -9.88, -10.16, -10.43]}, "agreement": "The functionals agree on the sign at 300 °C, where they differ by up to 1.04 eV, or 10% of its mean size."}, "SiH3Cl": {"reaction": "9/4 RhSi(s) + SiH3Cl(g) → 3/4 Rh3Si4(s) + 1/4 SiCl4(g) + 3/2 H2(g)", "electronic energy, and free energy at 200, 300 and 400 °C with each gas at 1 bar, in eV": {"rev-vdW-DF2": [-0.23, -0.56, -0.61, -0.68], "r²SCAN+rVV10": [-0.24, -0.56, -0.62, -0.68], "optB88-vdW": [-0.14, -0.47, -0.52, -0.59], "RPBE": [-0.05, -0.38, -0.44, -0.5]}, "agreement": "The functionals agree on the sign at 300 °C, where they differ by up to 0.18 eV, or 33% of its mean size."}}, "decomposition_in_the_gas": {"method": "Single points in Gaussian bases in our DFT code, on PBE0-D3(BJ) structures, for the single steps that a search with the learned potential OrbMol-v2 found likeliest. Saddles have transition-state theory's rates, and bonds that break without one a ceiling, from rejoining at every collision. The rates are for 10 Pa of the vapour in 100 Pa of N2, and are forward ones alone, so less is lost where the products rejoin. Surfaces, chains and routes of several steps aren't counted, and can be far faster. Against 5 measured rates of silanes' and aluminium alkyls' eliminations at high pressure, the rates were off by a mean factor of 18.1 in ωB97M-V, 19.8 in PBE0-D3(BJ) and 86.0 in r²SCAN-D4. As free-energy barriers, in ωB97M-V, 8 differences between them of over 0.2 eV (0.68 on average) were 29% off, and 100% had the right sign. So ωB97M-V missed our pass mark (tenfold, with differences under 50% off and 85% right in sign). No transition metal's rate was checked, nor the slowing at low pressure. These rates aren't in the simulation.", "RhH(PF3)4": {"fastest_at_400_°C": "RhH(PF3)4 → RhH(PF3)3 + PF3", "log10 of a ceiling on the calculated channels' forward rate per second at 200, 300 and 400 °C": {"ωB97M-V": [5.9, 6.6, 6.8], "PBE0-D3(BJ)": [5.0, 6.5, 6.7], "r²SCAN-D4": [4.2, 6.3, 6.7], "ωB97M(2)": [4.5, 6.4, 6.7], "CCSD(T)": [5.4, 6.5, 6.7]}}, "SiH3Cl": {"fastest_at_400_°C": "SiH3Cl → SiHCl + H2", "log10 of the calculated channels' forward rate per second at 200, 300 and 400 °C": {"ωB97M-V": [-16.1, -11.2, -7.7], "PBE0-D3(BJ)": [-14.9, -10.2, -6.9], "r²SCAN-D4": [-14.4, -9.8, -6.6], "ωB97M(2)": [-17.2, -12.1, -8.5], "CCSD(T)": [-16.5, -11.5, -8.0]}}}}, "simulated_growth": {"about": "Simulated every 25 °C. Growth is the metal's atoms a nm² in the last cycle, and counts from 0.15. It's unlimited, as in chemical vapour deposition, if it's over 30 or if a dose of the precursor by itself still deposits over a quarter as much after 200 to 1,900 s of it, on the shared steps, which lack any traps or routes that this cycle's add. That deposit may then still be changing, by tenfold or more. What one reactant deposits otherwise is named at about that share, and etching is a net loss of the metal. Such rates assume an endless supply of gas. Self-limited growth needn't be saturated, since the cycle may clear the residues that stop a reactant by itself. A window is where growth is self-limited, the metal's share of the deposit is within 9 at.% of the film's, the precursor doesn't go on depositing with its residues, and no foreign solid is named. One is named only if it's favoured at the end of every dose (in unlimited growth, of the precursor's), among the elements and the incomplete set of compounds, nearly all binary, that were calculated. The face also has to hold over one atom a nm² of each of its foreign elements, even if only in whole ligands, so a solid may be favoured within a window too. Of several, the one that gains most for each of its atoms is named, though another may be more stable. All four functionals put every checked deposition from a halide, a carbonyl or RuO4 too far uphill, by about half of its enthalpy's mean size, so a lack of growth, or etching, may be false even where they agree.", "doubt": "Any metal from the precursor by itself grows at this compound face's rates, though it would soon cover the face, so such growth may be false. Growth counts as self-limited at 650 °C in optB88-vdW, though it's unlimited at a lower temperature. Only thresholds tell the two apart, so it may still rise in step with the dose.", "rev-vdW-DF2": {"outcomes": {"50 to 75 °C": "no growth of RhSi", "100 to 325 °C": "no growth of RhSi, with solid SiP favoured", "350 to 425 °C": "no growth of RhSi", "450 to 550 °C": "no growth of RhSi, with solid SiP favoured", "575 to 600 °C": "no growth of RhSi, with solid SiP favoured; the precursor by itself deposits more if its residues can form Rh2P", "625 to 650 °C": "unlimited growth, with solid SiP favoured; the precursor by itself deposits more if its residues can form Rh2P"}, "°C": [100, 150, 200, 250, 300, 350, 400], "Rh in a cycle": [0, 0, 0.026, 0.062, 0.075, 0.086, 0.095], "Si in a cycle": [0, 0, 0.035, 0.083, 0.1, 0.11, 0.13], "Rh from the precursor alone": [0, 0, 0, 0.022, 0.019, 0.026, 0.026], "still_changing_in_the_last_cycle": "225 to 275 °C", "at_400_°C_where_the_cycles_give_no_growth": {"left_on_each_nm2": {"Si*": 15, "P*": 4.0}, "most_limiting_step": "None was confirmed. Making RhH(PF3)4* → Rh(PF3)4* + H* ten times faster both ways raises the growth a few cycles later from 0.094 to 0.87, the most of 19 tried that pile up no residue, but that gain fades. Over the last 20 of 200 more cycles the mean growth is 0.11 with that haste, and 0.08 without. No other step was followed so long."}}, "r²SCAN+rVV10": {"outcomes": {"50 to 375 °C": "no growth of RhSi, with solid SiP favoured", "400 to 425 °C": "self-limited growth, with solid SiP favoured", "450 to 550 °C": "unlimited growth, with solid SiP favoured", "575 to 650 °C": "unlimited growth, with solid SiP favoured; the precursor by itself deposits more if its residues can form Rh2P"}, "°C": [100, 150, 200, 250, 300, 350, 400], "Rh in a cycle": [0, 0, 0, 0.049, 0.095, 0.13, 0.16], "Si in a cycle": [0, 0, 0, 0.065, 0.13, 0.18, 0.22], "Rh from the precursor alone": [0, 0, 0, 0.019, 0.029, 0.028, 0.032], "still_changing_in_the_last_cycle": "250 to 450 °C", "earlier_cycles_that_did_grow_where_the_last_doesn't,_if_ten_or_more": {"275 °C": 19, "300 °C": 34, "325 °C": 46, "350 °C": 66, "375 °C": 98}, "at_375_°C_where_the_cycles_give_no_growth": {"left_on_each_nm2": {"Si*": 15, "P*": 7.3}, "most_limiting_step": "RhH(PF3)4* → Rh(PF3)4* + H*, in the dose and purge of RhH(PF3)4. Its barrier on the bare face is 0.24 eV. Made ten times faster both ways, it raises the growth a few cycles later from 0.15 to 1.1, the most of 17 tried that pile up no residue. Over the last 20 of 200 more cycles the mean growth is 0.22 with that haste, and 0.035 without."}}, "optB88-vdW": {"outcomes": {"50 to 475 °C": "no growth of RhSi, with solid SiP favoured", "500 to 525 °C": "no growth of RhSi, with solid SiP favoured; the precursor by itself deposits more if its residues can form Rh2P", "550 to 625 °C": "unlimited growth, with solid SiP favoured; the precursor by itself deposits more if its residues can form Rh2P", "650 °C": "self-limited growth, with solid SiP favoured; the precursor by itself deposits more if its residues can form Rh2P"}, "°C": [100, 150, 200, 250, 300, 350, 400], "Rh in a cycle": [0, 0, 0.036, 0.045, 0.038, 0.054, 0.047], "Si in a cycle": [0, 0, 0.049, 0.061, 0.051, 0.072, 0.062], "Rh from the precursor alone": [0, 0, 0.0081, 0.024, 0.028, 0.021, 0.03], "still_changing_in_the_last_cycle": "225 to 650 °C", "earlier_cycles_that_did_grow_where_the_last_doesn't,_if_ten_or_more": {"225 °C": 40, "250 °C": 49, "275 °C": 39, "300 °C": 42, "325 °C": 44, "350 °C": 37, "375 °C": 29, "400 °C": 28}, "at_400_°C_where_the_cycles_give_no_growth": {"left_on_each_nm2": {"Si*": 16, "P*": 10}, "most_limiting_step": "RhH(PF3)4* → Rh(PF3)4* + H*, in the dose and purge of RhH(PF3)4. Its barrier on the bare face is 0.33 eV. Made ten times faster both ways, it raises the growth a few cycles later from 0.045 to 0.28, the most of 15 tried that pile up no residue. Over the last 20 of 200 more cycles the mean growth is 0.16 with that haste, and 0.029 without."}}, "RPBE": {"outcomes": {"50 to 650 °C": "no growth of RhSi"}, "°C": [100, 150, 200, 250, 300, 350, 400], "Rh in a cycle": [0, 0, 0, 0, 0, 0, 0], "Si in a cycle": [0, 0.0095, 0, 0, 0, 0, 0], "Rh from the precursor alone": [0, 0, 0, 0, 0, 0, 0], "still_changing_in_the_last_cycle": "175 °C", "at_400_°C_where_the_cycles_give_no_growth": {"left_on_each_nm2": {"Si*": 15}}}, "rev-vdW-DF2, if every adsorbate crowds every other": {"50 to 100 °C": "no growth of RhSi, with solid RhP3 favoured", "125 to 175 °C": "no growth of RhSi, with solid SiP favoured", "200 to 550 °C": "no growth of RhSi", "575 to 600 °C": "no growth of RhSi; the precursor by itself deposits more if its residues can form Rh2P", "625 to 650 °C": "no growth of RhSi, with solid SiP favoured; the precursor by itself deposits more if its residues can form Rh2P"}, "rev-vdW-DF2, if a metal atom can join or leave the film with one halogen, as at a kink": {"50 to 75 °C": "no growth of RhSi", "100 to 325 °C": "no growth of RhSi, with solid SiP favoured", "350 to 425 °C": "no growth of RhSi", "450 to 550 °C": "no growth of RhSi, with solid SiP favoured", "575 to 600 °C": "no growth of RhSi, with solid SiP favoured; the precursor by itself deposits more if its residues can form Rh2P", "625 to 650 °C": "unlimited growth, with solid SiP favoured; the precursor by itself deposits more if its residues can form Rh2P"}}, "one_simulated_cycle": {"about": "Cycle 100 of rev-vdW-DF2's simulation at 400 °C, on each nm². Only the largest amounts are given.", "doses": [{"dose": "RhH(PF3)4", "gases_given_off_less_taken_up": {"PF3(g)": 0.37, "RhH(PF3)4(g)": -0.095, "H2(g)": 0.048, "SiF2(g)": 0.018}, "left_after_its_purge": {"Si*": 15, "P*": 4.0}, "change_in_solids": {"Rh3Si4(s)": 0.024, "RhSi(s)": 0.023}}, {"dose": "SiH3Cl", "gases_given_off_less_taken_up": {"H2(g)": 0.43, "SiH3Cl(g)": -0.29, "SiCl2(g)": 0.14}, "left_after_its_purge": {"Si*": 15, "P*": 4.0}, "change_in_solids": {"RhSi(s)": -0.023}}], "atoms_still_piling_up_in_each_cycle": {"P": 0.012}}, "simulated_window_up_to_400_°C": {"rev-vdW-DF2": "none", "r²SCAN+rVV10": "none", "optB88-vdW": "none", "RPBE": "none", "agreement": "No functional has one.", "rev-vdW-DF2, if every adsorbate crowds every other": "none", "rev-vdW-DF2, if a metal atom can join or leave the film with one halogen, as at a kink": "none", "self-limited growth, without the window's other conditions": {"rev-vdW-DF2": "none", "r²SCAN+rVV10": "400 °C", "optB88-vdW": "none", "RPBE": "none"}}}